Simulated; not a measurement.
{"formula": "Ni2CoPdTe6", "space_group": "R3", "property": "band gap", "method": {"name": "HSE06, without phonons or spin–orbit coupling", "program": "dft", "known_error": "In our tests HSE06 left no gap in two magnets that are measured to have one of about 1 eV or more."}, "notes": ["The calculation keeps the crystal's symmetry, so it could miss a gap that needs orbitals or charges to order, or atoms to pair."], "caution": "Some of these results are doubtful; see the notes after them.", "structure": {"cell": {"a": 6.701, "c": 17.109}, "sites": [["Ni", "3a", 0, 0, 0], ["Ni", "3a", 0, 0, 0.495], ["Co", "3a", 0, 0, 0.6925], ["Pd", "3a", 0, 0, 0.1942], ["Te", "9b", 0.0009, 0.3172, 0.0914], ["Te", "9b", 0.0267, 0.652, 0.2631]], "relaxed_in": "r²SCAN", "starting_structure": "a calculated one from the Alexandria database"}, "values": {"band_gap_eV": 0.0, "sizes_of_the_largest_moments_within_atomic_spheres_μB": {"Co": 1.36, "Ni": 1.0}}, "ground_state": {"method": "r²SCAN", "program": "dft", "energy_above_hull_meV_per_atom": 74, "band_gap_eV": 0.0, "band_gap_with_spin_orbit_eV": 0.0, "magnetic_order": "antiferromagnetic"}, "notes_on_the_results": {"notes": ["The moments change markedly in HSE06: one on Ni is 0.92 μB, against 0.01 μB in r²SCAN.", "HSE06's run for the gap ends with other moments than the ground state's: the moment on one Ni goes from 0.01 to 0.92 μB.", "The remaining notes are on the crystal's structure and ground state.", "DFT often gives a metal weak moments that the real one lacks, so this one's may not be real."]}, "run_times": {"this_property": ["HSE06 single point with band energies, 2 runs (20 atoms, 32 k-points, bands at 4 k-points, spin-polarised): 3.4 to 3.8 min each on 32 vCPUs (Intel Xeon).", "PBEsol+U single point, 6 runs (20 atoms, 16 k-points, spin-polarised): 10 s to 1.7 min each on 4 vCPUs, summing to 4.7 min.", "PBEsol+U search for the lowest filling of the orbitals (20 atoms, 16 k-points, spin-polarised, light settings): 1.9 min on 4 vCPUs (Intel Xeon).", "Together these used 4.3 vCPU-hours."]}}